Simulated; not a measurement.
{"material": "amorphous B₅₇Mg₃₁Si₁₂ oxide", "nominal_atomic_percent": {"B": 23.7, "Mg": 12.89, "O": 58.42, "Si": 4.99}, "how_its_cells_were_made": "The learned potential PET-MAD-S 1.6 cooled 6 melts of about 101 atoms (starting temperature 2700 to 3700 K) at 74 to 100 K/ps, with its pressure corrected to DFT's, to 45% of their starting temperature, and then to 300 K in a few ps. VASP, in r²SCAN+rVV10 without spin, then relaxed each glass's atoms and volume at 0 K. Springs kept the hot anions from pairing. So fast a quench leaves more disorder than a real glass has, and the composition may really crystallise or unmix.", "cell": "Number 6 of 6. One cell's values scatter about the glass's.", "atoms_in_the_cell": {"B": 24, "Mg": 13, "O": 59, "Si": 5}, "structure": {"method": "A learned potential's quench, last relaxed in r²SCAN+rVV10 by our DFT code.", "cubic_cell_side_angstrom": 10.557, "positions_angstrom": {"B": [[4.07, 6.54, 8.25], [0.72, 3.42, 1.79], [3.88, 6.25, 4.42], [6.18, 10.38, 5.68], [7.27, 6.31, 0.33], [4.91, 4.02, 4.06], [7.87, 7.41, 8.83], [8.78, 10.3, 5.5], [6.27, 6.33, 7.27], [4.82, 6.39, 0.74], [3.92, 8.16, 9.88], [5.52, 7.95, 5.43], [4.64, 4.52, 7.23], [2.58, 0.79, 6.71], [0.1, 10.52, 9.2], [0.04, 5.97, 4.84], [0.67, 3.88, 8.44], [5.63, 9.59, 3.45], [6.34, 2.51, 9.4], [7.1, 8.25, 2.89], [4.99, 1.83, 0.07], [8.25, 9.76, 8.65], [10.51, 0.0, 2.97], [0.87, 3.77, 5.91]], "Mg": [[2.35, 2.09, 9.1], [6.62, 4.2, 1.48], [5.65, 1.88, 2.94], [1.19, 8.98, 0.86], [8.36, 7.89, 6.12], [7.22, 0.04, 0.58], [8.14, 4.58, 8.82], [5.11, 10.39, 8.2], [3.01, 0.16, 3.8], [9.74, 7.96, 3.54], [4.4, 9.71, 1.16], [9.27, 2.0, 9.2], [2.3, 5.58, 10.34]], "O": [[5.93, 4.94, 7.1], [9.89, 3.88, 8.61], [4.32, 9.52, 3.1], [3.2, 0.76, 7.88], [9.32, 0.07, 8.55], [5.86, 3.08, 0.04], [8.45, 8.44, 8.14], [7.88, 5.13, 0.15], [7.55, 10.03, 6.05], [5.41, 1.5, 9.23], [4.09, 5.37, 0.41], [0.82, 5.05, 5.48], [8.12, 7.49, 2.68], [1.6, 4.02, 9.42], [0.95, 0.36, 3.94], [6.03, 0.18, 4.24], [1.3, 2.23, 1.46], [3.55, 2.06, 0.14], [5.32, 9.25, 6.08], [9.42, 9.23, 5.0], [7.6, 7.45, 10.16], [7.09, 10.05, 9.23], [4.27, 7.33, 5.13], [7.61, 6.3, 8.04], [4.15, 9.42, 9.63], [1.25, 0.54, 6.49], [6.61, 9.37, 2.17], [0.48, 9.37, 9.71], [1.6, 6.98, 1.16], [7.45, 2.79, 8.73], [4.29, 3.19, 7.12], [8.66, 1.42, 0.46], [9.53, 0.93, 2.84], [1.2, 3.46, 7.2], [0.48, 6.43, 3.55], [3.56, 1.75, 2.83], [3.33, 1.2, 5.57], [5.76, 0.96, 6.55], [2.5, 10.45, 1.35], [5.26, 2.82, 4.74], [3.65, 5.37, 7.7], [1.51, 4.54, 1.96], [5.32, 7.03, 8.13], [0.66, 2.76, 5.01], [9.54, 6.6, 5.3], [9.92, 3.42, 1.9], [3.05, 6.36, 3.33], [0.02, 9.36, 2.39], [6.21, 8.32, 4.03], [3.2, 7.21, 9.11], [5.24, 4.04, 2.79], [0.6, 1.23, 9.28], [4.29, 4.98, 4.82], [9.37, 0.99, 5.6], [4.4, 7.73, 0.57], [6.53, 7.11, 6.08], [5.46, 0.88, 1.03], [7.48, 2.62, 2.46], [6.16, 6.29, 1.18]], "Si": [[0.38, 1.18, 5.28], [2.74, 1.5, 1.48], [8.89, 2.12, 1.9], [1.69, 6.08, 2.5], [4.7, 2.06, 6.05]]}}, "density": {"method": "The volume that VASP's r²SCAN+rVV10 gave after the learned potential's quench.", "known_error": "It was 4% from the measured density (root mean square) in 45 oxide glasses and dense films.", "g_per_cm3": 2.34}, "thermal_conductivity": {"method": "Calculated by the harmonic theory of Allen and Feldman, in r²SCAN+rVV10 without spin, by our plane-wave PAW DFT code. That relaxed the cell's atoms again at its volume, to 0.003 eV/Å, and found its force constants by perturbation theory, at 500 eV and Γ. They were interpolated to 4×4×4 wavevectors, with the long-ranged forces of the Born charges. A mode's diffusivity sums its couplings to the others by the heat flux, and we gave that sum's delta function a Gaussian's standard deviation of 1.7 meV, which is four spacings of the lower half of the modes. The modes have Bose–Einstein statistics, and the structure is frozen at every temperature. Anharmonicity, the long free paths of sound waves, any electrons' heat and a film's interfaces are left out.", "known_error": "It usually reads low, and it failed its check on films. For about 55 bulk oxide glasses at room temperature, it gave a median 0.8 of the measured value, and 0.65 to 1.1 for eight in ten. About a quarter of those were measured as diffusivities, which we multiplied by our own heat capacities. For 19 oxide and nitride films the median was 0.8 too, but that range was 0.5 to 1.6, and it predicted the changes between one laboratory's films no better than assuming none. In–Zn and In–Ga–Zn oxides read 0.45 to 0.75, and no oxide of Hf or Zr could be checked. Other temperatures are nearly unchecked, and the cold values can be much lower still, as Si₃N₄'s was at 100 K.", "at_300_k_w_per_m_k": 0.769, "along_x_y_and_z_at_300_k_w_per_m_k": [0.777, 0.872, 0.658], "by_temperature_w_per_m_k": {"100 K": 0.399, "150 K": 0.544, "200 K": 0.644, "250 K": 0.715, "300 K": 0.769, "400 K": 0.844, "500 K": 0.894, "600 K": 0.927}}, "dielectric_response": {"method": "Perturbation theory in r²SCAN+rVV10 by our DFT code, on a shifted 2×2×2 mesh, with the ions' part from the harmonic modes at Γ. One soft mode can dominate that part in a cell.", "known_error": "These weren't themselves checked against measurements. In 356 oxide cells both constants were a median 2% above those of a method in VASP, whose static constant erred by about 25% against measured oxides. That one was 1.6 to 1.8 times too high for five of nine films with much La or Zr, and only 0.4 to 0.6 of the four highest measured constants, those of Nb₂O₅, SrTa₂O₆, LaLuO₃ and a bismuth borate.", "electronic_dielectric_constant": 2.36, "static_dielectric_constant": 5.4, "mean_born_charges_e": {"B": 2.16, "Mg": 2.02, "O": -1.6, "Si": 3.2}}, "run_times": ["r²SCAN+rVV10 relaxation, perturbation theory with a field and Allen–Feldman sums in our DFT code (101 atoms): 380 s on 16 vCPUs (AMD EPYC)."]}